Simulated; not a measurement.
{"formula": "Hg3Bi4Sb2", "space_group": "P-1", "property": "surface energy and work function", "of": {"face": "(0 1 0)", "termination": "Hg2Bi3Sb, with HgBi at 2.93 Å beneath it as cut"}, "method": {"name": "r²SCAN+rVV10 on a slab", "program": "dft"}, "notes": ["The cut breaks 6.6 Hg–Bi (3.02 to 3.23 Å), 1.7 Bi–Bi (3.20 Å) and 1.7 Sb–Sb (2.95 Å) bonds per nm², for the two new faces together.", "The slab is bare and stoichiometric. A learned potential (PET-OMat) chose its cut and starting positions, from which r²SCAN+rVV10 relaxed it.", "The values leave out spin–orbit coupling."], "caution": "Some of these results are doubtful; see the notes after them.", "structure": {"cell": {"a": 6.538, "b": 9.267, "c": 9.377, "alpha": 88.94, "beta": 80.73, "gamma": 79.89}, "sites": [["Hg", "2i", 0.0034, 0.3333, 0.171], ["Hg", "2i", 0.2468, 0.0145, 0.4959], ["Hg", "2i", 0.4964, 0.6723, 0.8326], ["Bi", "2i", -0.0216, 0.3429, 0.8296], ["Bi", "2i", -0.0149, 0.0101, 0.1653], ["Bi", "2i", 0.4287, 0.6741, 0.5026], ["Bi", "2i", 0.4451, 0.3315, 0.833], ["Sb", "2i", -0.0212, 0.6609, 0.4968], ["Sb", "2i", 0.4445, 0.9992, 0.1564]], "relaxed_in": "r²SCAN+rVV10", "starting_structure": "a calculated one from the Alexandria database", "slab": {"atoms": 36, "thickness_A": 18.2, "surface_cell": {"a": 6.54, "b": 9.38, "gamma": 99.3}}}, "values": {"surface_energy_J_per_m2": null, "work_function_eV": null}, "ground_state": {"method": "r²SCAN+rVV10", "program": "dft", "energy_above_hull_meV_per_atom": 56, "magnetic_order": "none"}, "notes_on_the_results": {"notes": ["More than 3.5 Å below the face, neighbouring atoms move 0.9 Å against each other as the slab relaxes, so it may no longer be a piece of this crystal. So its figures are unreliable, and none is given as a value.", "The remaining notes are on the crystal's structure and ground state.", "Spin–orbit coupling takes the ground state's density of states at the Fermi level from 0.29 to 0.36 per eV per atom."], "on_the_method": {"known_error": "None applies, since it gives no value."}}, "run_times": {"this_property": ["The learned potential PET-OMat, first guess at the structure, which DFT may not use (18 atoms): 10 s on 4 vCPUs (Intel Xeon).", "The learned potential PET-OMat, screening and relaxations of candidate slabs, 3 runs (at most 112 atoms): from 81 s (1 face) to 11 min (13 faces) on 16 vCPUs, summing to 14 min.", "r²SCAN+rVV10 relaxation in a fixed cell, 2 runs (36 atoms, 18 k-points, cell with vacuum): 6 s (6 steps) and 7 s (9 steps) on one H100 GPU.", "r²SCAN+rVV10 single point, 2 runs: 5 s (18 atoms, 432 k-points) and 5 s (36 atoms, 45 k-points, cell with vacuum) on one H100 GPU.", "r²SCAN+rVV10 single point, 3 runs: from 58 s (18 atoms, 432 k-points) to 2.2 min (18 atoms, 495 k-points) on 16 vCPUs, summing to 5.0 min.", "r²SCAN+rVV10 relaxation in a fixed cell, 2 runs (36 atoms, 24 k-points, cell with vacuum): 2.2 min (11 steps) and 2.7 min (12 steps) on 16 vCPUs (AMD EPYC).", "r²SCAN+rVV10 single point, 2 runs (36 atoms, 54 k-points, cell with vacuum): 75 to 80 s each on 16 vCPUs (AMD EPYC).", "Together these used 7.1 vCPU-hours and 23 s of an H100.", "These runs were for 4 cuts of its faces together."]}}